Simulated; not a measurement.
{"property": "XPS core-level shifts at a defect", "host": "diamond", "formula": "C", "space_group": "Fd-3m", "defect": "Si on a site of C next to an interstitial C", "symbol": "Si_C–C_i(-2)", "charge": -2, "series": ["Core-level shifts of Si in diamond", "Core-level shifts of the host's atoms around a guest on a site of C next to an interstitial C in diamond"], "method": "Every value is calculated by DFT, and not measured, in the plane-wave PAW program VASP 6.6.1. The cell has 216 sites, on a lattice from r²SCAN in our DFT code, with one mean-value k-point, a cutoff of 410 eV and the PAW files C and Si_GW. The start is the lowest state of this charge in an earlier search of many sites, shapes and spins, in r²SCAN and HSE06, and in further HSE06 relaxations that bettered it. Its relaxation is in the meta-GGA r²SCAN, as a closed shell. That state's bonds, charges and core levels are used to choose at most three atoms, within 5.5 Å of the defect. On that structure, r²SCAN, the screened hybrid HSE06 and the GGA PBEsol give each one's binding energy as the difference of two total energies (ΔSCF), without and with a whole core hole. Its electron leaves the cell, the valence electrons relax, and the atoms and the other core electrons are held. The hole has no spin, and there is no spin–orbit coupling. Such an energy holds a constant of the PAW file, so only its shift is given, from a reference in the same supercell. Our own code aligns each cell with the perfect one by its far atoms' core levels, and takes out the potential of a charged defect's images, as Kumagai and Oba's point charges (Phys. Rev. B 89, 195205) in the crystal's calculated static permittivity. The warm-ups start from neutral atoms' density, which in a charged cell draws a harmless warning from VASP's mixer (BRMIX).", "definitions": "A positive shift is to a higher binding energy. It's that between two peaks of one sample, with one Fermi level, in the limit of few defects. A defect that moves the Fermi level also moves all the peaks together, which isn't counted. A charged defect's own potential is counted, with no screening by free carriers or by a nearby defect of the other sign. The initial-state part is from the Kohn–Sham core level in the ground state, and the screening part is the rest, which is negative where the electrons screen the hole better than at the reference. The final state is the one that an SCF with a closed shell reached, and there are no satellites, widths or intensities. Few atoms lie beside a dilute defect, so a shift doesn't show that its peak could be seen. A small v is a vacancy.", "lab_check": "This method missed its lab check, whose mark was a mean miss of 25%. On 36 shifts of a host's atom with one or two known bonds changed, r²SCAN's mean miss was 0.63 eV, or 56% of the measured shifts' mean size (59% in HSE06 and 52% in PBEsol). Of the 34 that were measured at 0.3 eV or more, it gave 33 the right sign and 1 almost no shift, but it gave the smaller shift of Si–H in silicon the wrong sign. All are lines of O, C, Si, Ge or As, so no metal's line was checked, and none was measured at a lone defect in a bulk crystal. They are of the same bond at a surface, at an interface or in a film, where its strain, screening and charge differ. Our shift was too large in 13 of the 14 where our defect was charged (mostly O–H), and too small in 15 of the 22 where it was neutral. On 6 shifts between two forms of a guest, mostly in heavily doped or implanted samples, r²SCAN's mean miss was 2.55 eV (89%), with every sign right. Most of that miss is from two shifts in SiO₂ between forms of opposite charge, which it made about 2.5 times too large.", "known_error": "In our tests in r²SCAN, a cell about twice as large moved 35 shifts at 16 charged defects by a mean 0.02 eV (1.5% of their mean size) and at most 0.08, and 12 shifts at 6 neutral ones by a mean 0.04 eV (6%) and at most 0.15, at a deep defect in silicon. A cutoff of 600 eV with harder PAW files for the light elements moved 20 shifts by a mean 0.01 eV (0.7%). Like atoms' core levels in the perfect cells differ by up to 0.04 eV, and mostly by under 0.01, so a shift of under 0.1 eV means little. Searching 61 defects again, with three times the random moves, found a lower state at 7 of their 183 stable charges (4%).", "notes": ["With one k-point, atoms that should be alike beside a deep defect in silicon can differ in their places and shifts, and the most shifted of them is the one given. This host has shown the same error.", "In our tests on a few gas molecules, the frozen core of this PAW file for Si made Si 2p shifts about 10% larger than all-electron ΔSCF's in PySCF with bonds to F or Cl, and about 20% with bonds to O."], "lines": [{"line": "Si 2p", "atom": "Si3", "which": "the defect's own Si", "neighbours_in_r²SCAN": "6 C at 1.85 to 2.20 Å", "against": "the line of Si_C(0) in the same crystal", "shift_eV": {"r²SCAN": -2.58, "HSE06": -2.58, "PBEsol": -2.59}, "agreement_between_methods": "The three methods agree on the sign. They span 0.01 eV, or 0% of their mean size.", "parts_in_r²SCAN_eV": {"initial_state": -2.27, "screening": -0.31}, "alignment_and_images_included_in_r²SCAN_eV": -1.19, "reference_sites_in_r²SCAN": [{"neighbours": "4 C at 1.72 Å"}]}, {"line": "C 1s", "atom": "C1", "which": "part of the defect itself, on no site of C's own or sharing one", "neighbours_in_r²SCAN": "3 C at 1.29 to 1.37 Å", "against": "the line of C in the perfect crystal", "shift_eV": {"r²SCAN": -4.64, "HSE06": -4.76, "PBEsol": -4.55}, "agreement_between_methods": "The three methods agree on the sign. They span 0.21 eV, or 5% of their mean size.", "parts_in_r²SCAN_eV": {"initial_state": -4.53, "screening": -0.11}, "alignment_and_images_included_in_r²SCAN_eV": -1.11, "reference_sites_in_r²SCAN": [{"neighbours": "4 C at 1.54 Å"}]}], "structure_in_r²SCAN": {"shape": "One Si lies 0.42 Å from a 4-fold site of C, with 6 C at 1.85 to 2.20 Å. One C lies 0.88 Å from a 4-fold site of C, with 3 C at 1.29 to 1.37 Å. One C lies 0.88 Å from a 4-fold site of C, with 3 C at 1.29 to 1.37 Å. A 4-fold site of C is empty, 1.12 Å from the Si, 1.47 Å from the C and 1.46 Å from the C. Of the host's other atoms, these have drawn apart: C–C from 1.54 to 2.40 Å and C–C from 1.54 to 2.40 Å.", "largest_force_eV_per_Å": 0.03, "triplet_above_the_closed_shell_at_this_structure_and_k_point_eV": 2.91, "nearest_and_most_shifted_atoms": {"columns": "atom, x, y and z (Å from the defect's middle), and initial-state shift (eV; C 1s and Si 2p) from its own site in the perfect crystal, or for one of the defect's own atoms from its reference", "rows": ["C1 0.100 -0.759 0.809 -4.53", "C2 -0.809 -0.758 -0.100 -4.53", "Si3 0.683 1.075 -0.682 -2.27", "C4 -0.592 -0.171 -1.280 -4.47", "C5 1.281 -0.171 0.593 -4.47", "C6 -0.196 -1.531 1.905 -2.36", "C7 -1.905 -1.531 0.197 -2.36", "C8 -0.855 1.443 0.855 -3.51", "C9 1.870 2.292 0.053 -3.42", "C10 -0.053 2.292 -1.870 -3.42", "C11 1.907 0.368 -1.907 -3.58", "C12 -1.029 -2.445 1.029 -1.62", "C13 1.948 -1.313 -0.111 -1.82", "C14 0.111 -1.313 -1.948 -1.82", "C15 -2.711 -0.477 0.942 -1.37", "C16 -0.942 -0.477 2.711 -1.37"]}, "references": {"Si_C(0)": "One Si lies on a 4-fold site of C, with 4 C at 1.72 Å."}, "primitive_cell_Å": ["0.0000 1.7799 -1.7799", "-1.7799 -1.7799 0.0000", "0.0000 1.7799 1.7799"], "supercell_matrix": [[-3, 0, 3], [-3, 0, -3], [-3, -6, -3]], "nearest_image_Å": 10.7}, "run_times": ["r²SCAN relaxation in VASP, with core levels and a triplet's single point (217 atoms): 386 s on 16 vCPUs (AMD EPYC).", "r²SCAN relaxation of the perfect cell in VASP, with core levels and Bader charges (216 atoms): 156 s on 16 vCPUs (AMD EPYC).", "r²SCAN relaxation in VASP, with core levels, a triplet's single point and Bader charges (216 atoms): 265 s on 16 vCPUs (AMD EPYC).", "r²SCAN single point in VASP, and its Bader charges in critic2 (216 atoms): 141 s on 16 vCPUs (AMD EPYC).", "r²SCAN single points without a core hole and with each, in VASP, from a semilocal warm-up, 3 runs (216 to 217 atoms): 120 to 264 s each on 16 vCPUs (AMD EPYC).", "HSE06 single point without a core hole, in VASP, from a semilocal warm-up, 3 runs (216 to 217 atoms): 224 to 478 s each on 16 vCPUs (AMD EPYC, Intel Xeon).", "HSE06 single point with a core hole, in VASP, from a semilocal warm-up, 4 runs (216 to 217 atoms): 300 to 521 s each on 16 vCPUs (AMD EPYC).", "PBEsol single points without a core hole and with each, in VASP, from a semilocal warm-up, 3 runs (216 to 217 atoms): 128 to 156 s each on 16 vCPUs (AMD EPYC, Intel Xeon).", "PBEsol single point without a core hole, in VASP, from a semilocal warm-up (216 atoms): 80 s on 16 vCPUs (AMD EPYC)."]}